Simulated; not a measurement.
{"formula": "Mg2AgAl", "space_group": "Amm2", "property": "plasma frequency and Fermi velocity", "method": {"name": "r²SCAN", "program": "The DFT code and BoltzTraP2 26.3.1", "known_error": "In our tests on 28 metals, its plasma frequencies missed the measured ones by 13% in the median and were mostly too high, most of all in the magnets Fe and FeSn, at 1.7 and 2.6 times the measured."}, "notes": ["BoltzTraP2 interpolated the bands from 1197 irreducible k-points. The sums over the Fermi surface are at 300 K, without spin–orbit coupling. The plasma frequency is Drude's, unscreened. All electrons are taken to have one mean free path λ, which isn't calculated. Correlations that make electrons heavier are left out."], "structure": {"cell": {"a": 4.497, "b": 3.131, "c": 10.76}, "sites": [["Mg", "2a", 0, 0, 0], ["Mg", "2b", 0.5, 0, 0.334], ["Ag", "2a", 0, 0, 0.7345], ["Al", "2b", 0.5, 0, 0.6015]], "relaxed_in": "r²SCAN", "starting_structure": "a calculated one from the Alexandria database"}, "values": {"plasma_frequency_eV": 6.51, "rms_fermi_velocity_1e5_m_per_s": 10.2, "resistivity_times_mean_free_path_1e-16_ohm_m2": 12.4, "lowest_plasma_frequency_eV": 5.45, "highest_plasma_frequency_eV": 7.32, "resistivity_times_mean_free_path_along_best_axis_1e-16_ohm_m2": 10.0, "resistivity_times_mean_free_path_along_worst_axis_1e-16_ohm_m2": 16.8}, "ground_state": {"method": "r²SCAN", "program": "dft", "energy_above_hull_meV_per_atom": 43, "magnetic_order": "none"}, "notes_on_the_results": {"notes": ["The plasma frequency is 7.32 eV along b, 6.61 along a and 5.45 along c, with a root mean square of 6.51. On their own k-mesh, these sums have 0.29 states per eV and atom at the Fermi level.", "The resistivity times λ is 10.0 × 10⁻¹⁶ Ω m² along b, 12.3 along a and 16.8 along c, with a harmonic mean of 12.4.", "The remaining notes are on the crystal's structure and ground state.", "Another structure of this formula, one from Alexandria in space group Cmcm, lies 27 meV per atom below the crystal."]}, "run_times": {"this_property": ["r²SCAN single point with band energies, 4 runs (4 atoms, 648 k-points): from 11 s (bands at 192 k-points) to 29 s (bands at 440 k-points) on 4 vCPUs, summing to 71 s.", "r²SCAN single point with band energies (4 atoms, 648 k-points, bands at 1,197 k-points): 10 s on 16 vCPUs (Intel Xeon).", "BoltzTraP2, band interpolation and Boltzmann transport, 3 runs (4 atoms, 4 bands): from 6 s (440 irreducible k-points) to 10 s (1,197 irreducible k-points) on 4 vCPUs (AMD EPYC), summing to 23 s.", "Together these used 8.9 vCPU-minutes."]}}